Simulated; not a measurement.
{"formula": "Fe2PdO5", "space_group": "C2/c", "property": "magnetic ground state among collinear orders", "method": {"name": "r²SCAN+U (U = 2.5 eV on Fe)", "program": "dft", "known_error": "On oxides and halides with a U in our tests, it told rightly whether a magnet has a net moment or is an antiferromagnet in 158 of 184, missed measured ordered moments by 0.3 μB on average, and gave an order to 10 of 11 that really have none. Its competing phases and elements may have used one too. Put on one zero, their energies agreed within 0.13 meV per atom in nine of ten, but about one magnetic run in fifty ended in another state."}, "notes": ["The moments are spins alone, and a site's is that within a sphere whose radius is about 0.4 of its atom's shortest bond.", "A label such as O1 counts that element's sites, in the structure's order.", "In our tests on oxides, the gap in r²SCAN with a U missed measured ones by 0.5 eV on average, and was about as often too wide as too narrow."], "caution": "Some of these results are doubtful; see the notes after them.", "values": {"magnetic_order": "antiferromagnetic", "kind_of_order_is_decided_in_this_method": true, "net_moment_μB_per_formula_unit": 0.0, "site_moments_μB": {"Fe": [3.82, -3.82], "O1": [0.08, -0.08], "O2": [0.04, -0.04]}, "list_of_orders": [{"order": "the ground state's order (spins opposed in none of the Fe–Fe pairs at 2.90 Å and all at 3.41 Å)", "energy_meV_per_magnetic_atom": -164}, {"order": "spins opposed in all of the Fe–Fe pairs at 2.90 Å and 2/3 at 3.41 Å", "energy_meV_per_magnetic_atom": -157}, {"order": "spins opposed in all of the Fe–Fe pairs at 2.90 Å and all at 3.41 Å", "energy_meV_per_magnetic_atom": -121}, {"order": "spins opposed in none of the Fe–Fe pairs at 2.90 Å and 2/3 at 3.41 Å", "energy_meV_per_magnetic_atom": -104}, {"order": "parallel spins", "energy_meV_per_magnetic_atom": 0}]}, "structure": {"cell": {"a": 10.196, "b": 5.107, "c": 6.991, "beta": 111.29}, "sites": [["Fe", "8f", 0.1363, 0.4888, 0.2291], ["Pd", "4a", 0, 0, 0], ["O", "4e", 0, 0.8035, 0.25], ["O", "8f", 0.0824, 0.3408, 0.4529], ["O", "8f", 0.1876, 0.1559, 0.151]], "relaxed_in": "r²SCAN+U (U = 2.5 eV on Fe)", "starting_structure": "a calculated one from the Open Quantum Materials Database"}, "ground_state": {"method": "r²SCAN+U", "program": "dft", "energy_above_hull_meV_per_atom": 4}, "notes_on_the_results": {"notes": ["By their coarse meshes of k-points, the list's energies can be several meV off.", "Spins are parallel out to 2.90 Å, and opposed in all of the Fe–Fe pairs at 3.39 Å and in all at 3.50 Å. The spins form alternating (011) layers, 2.0 Å apart.", "This is the lowest state found from 11 collinear starts. The list's distances and energies, per Fe, are from rougher runs with fewer k-points, on the structure relaxed from parallel spins. With the two compared states relaxed and with the full k-points, this state lies 171 meV per Fe below parallel spins. The list leaves out further states, from −89 up."]}}